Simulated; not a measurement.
{"formula": "HfFePd6", "space_group": "P4/mmm", "property": "magnetic moments under pressure", "method": {"name": "r²SCAN, from cells of slightly less and more volume with the shape and atoms relaxed, at 0 K", "program": "dft", "known_error": "In our tests of r²SCAN on three strongly magnetic metals, the net moment's fall with pressure was within 12% of the measured one in two of them, but three times too small in YFe₂, and in 29 crystals whose d ln m/d ln V was 1 or more, another meta-GGA found no magnetic order in half, and typically differed by a factor of two in the rest."}, "notes": ["The values leave out spin–orbit coupling.", "The remaining notes are on the crystal's structure and ground state.", "r²SCAN puts the magnetic metals Cr, Fe and Co too low in energy beside many of their compounds, so one that has been made can seem unstable, most of all where that element is among its competing phases.", "r²SCAN can give a metal moments that are too large, or that the real one lacks, and can choose the wrong order."], "structure": {"cell": {"a": 3.932, "c": 7.828}, "sites": [["Hf", "1a", 0, 0, 0], ["Fe", "1b", 0, 0, 0.5], ["Pd", "1c", 0.5, 0.5, 0], ["Pd", "1d", 0.5, 0.5, 0.5], ["Pd", "4i", 0, 0.5, 0.2559]], "relaxed_in": "r²SCAN", "starting_structure": "a calculated one from the Alexandria database"}, "values": {"log_moment_slope_with_log_volume": -0.01, "hydrostatic_bulk_modulus_GPa": 189}, "ground_state": {"method": "r²SCAN", "program": "dft", "energy_above_hull_meV_per_atom": 5, "magnetic_order": "ferromagnetic"}, "notes_on_the_results": {"notes": ["With 2% less and more volume (steps of 0.02 in ln V), and the shape and atoms relaxed, in the same magnetic order, the pressure changes by +3.96 and −3.58 GPa, which is a bulk modulus of 189 GPa. Each 1% of volume changes a by 0.33% and c by 0.33%.", "The integral of the spin density's size, which is 0.62 μB per atom, changes by +0.01% when squeezed and by −0.05% when stretched, so d ln m/d ln V is −0.01. The net moment changes by +0.004 and −0.005 μB per formula unit."]}, "run_times": {"this_property": ["r²SCAN relaxation in a fixed cell, 5 runs (8 atoms, 810 k-points, spin-polarised): from 12 s to 19 s (both of those: 3 steps) on 16 vCPUs (AMD EPYC), summing to 76 s."]}}